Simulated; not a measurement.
{"formula": "FeO", "space_group": "C2/m", "property": "the band gap as a Kohn–Sham gap plus an explicit derivative discontinuity", "method": {"name": "the GLLB-SC potential, starting from the crystal as relaxed in r²SCAN+U (U = 2.5 eV on Fe)", "program": "GPAW 26.7.0", "in_general": "Kuisma and colleagues' potential (2010) models exact exchange, and jumps when an electron is added. It runs self-consistently on the ground state's structure, in any antiferromagnetic order, without spin–orbit coupling. Against measured gaps (Tran and Blaha's list, 2017), at measured cells, ours err by 0.35 eV without bias for 29 common s–p semiconductors. They average 0.8 eV too high for 19 wide-gap insulators, and 0.9 too low for four copper(I) compounds. GPAW gives the levels and the discontinuity, and our own scripts find the band edges. Any check in JDFTx uses pseudopotentials from an atomic solver of our own, since it can't read GPAW's files.", "caveats": ["Real wüstite lacks some of its Fe. This is ideal FeO, starting from the slightly rhombohedral cell that was measured at 10 K."]}, "values": {"band_gap_in_GLLB-SC_in_eV": null, "excess_of_the_least_direct_gap_over_the_band_gap_in_GLLB-SC_in_eV": null}, "structure": {"cell": {"a": 5.113, "b": 3.202, "c": 3.185, "beta": 127.23}, "sites": [["Fe", "2a", 0, 0, 0], ["O", "2d", 0, 0.5, 0.5]], "relaxed_in": "r²SCAN+U (U = 2.5 eV on Fe)", "starting_structure": "a measured one from the Crystallography Open Database"}, "notes_on_the_results": {"notes": ["Band gap in GLLB-SC, by GPAW, on the structure and in the magnetic order that r²SCAN+U gave: not settled, since it ended without a gap, and its open shell may be in other orbitals than the ground state's: it began from free atoms.", "Moments within atomic spheres in GLLB-SC: Fe 3.73 μB (r²SCAN+U has 3.37)."]}, "run_times": {"this_calculation": ["GPAW, GLLB-SC ground state and band-edge search (4 atoms, 240 k-points, spin-polarised): 5.8 min on 16 vCPUs (AMD EPYC)."]}}